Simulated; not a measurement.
{"formula": "HfIn2", "space_group": "Cmcm", "property": "Bader charges", "method": {"name": "r²SCAN, with Bader's analysis of the density", "program": "our DFT code", "known_error": "In our tests on over 100 crystals, our DFT code's and VASP's mean charges of an element differed by 0.01 e in the median, and by about 0.3 e at most, in perchlorates, where our DFT code's match a calculation with all the electrons."}, "notes": ["Sites are numbered by element in the order of the structure's list, and are given only where an element's atoms differ by 0.05 e or more.", "A Bader charge is not an oxidation state: in a salt it's usually smaller, and in an alloy it also counts how the atoms share the space.", "Our own script averages the atoms' charges, and gives any maximum of the density on a bond between two like atoms of a non-metal or metalloid to those atoms.", "Electrons between the atoms, as in an electride, count as an atom's unless the density has a maximum there.", "The values leave out spin–orbit coupling."], "caution": "The crystal's structure or ground state is in some doubt; see the notes after the results.", "values": {"mean_charges_e": {"Hf": 1.03, "In": -0.51}, "charges_of_unlike_sites_e": {"In1": -0.7, "In2": -0.33}, "mean_basin_volumes_Å3": {"Hf": 18.3, "In": 24.2}}, "structure": {"cell": {"a": 4.37, "b": 14.688, "c": 4.149}, "sites": [["Hf", "4c", 0, 0.0837, 0.25], ["In", "4c", 0, 0.4275, 0.25], ["In", "4c", 0, 0.7495, 0.25]], "relaxed_in": "r²SCAN", "starting_structure": "a calculated one from the Alexandria database"}, "ground_state": {"method": "r²SCAN", "program": "our DFT code", "energy_above_hull_meV_per_atom": 75, "magnetic_order": "none"}, "notes_on_the_results": {"notes": ["The remaining notes are on the crystal's structure and ground state.", "Another structure of this formula, one built by analogy with a form of ZrIn₂, in space group I4_1/amd, lies 46 meV per atom below the crystal."]}, "run_times": {"this_property": ["Our DFT code, r²SCAN single point with Bader charges (6 atoms, 672 k-points): 52 s on 4 vCPUs (Intel Xeon)."]}}